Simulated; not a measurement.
{"formula": "MnSe2", "space_group": "Pa-3", "property": "the gap and the moments in a hybrid functional", "method": {"name": "a hybrid functional, starting from the crystal as relaxed in r²SCAN", "program": "dft", "settings": {"hybrid": "r2SCANh"}, "run_in": "r²SCANh", "as_run": ["The DFT code calculated the crystal as relaxed in r²SCAN, with no atom moved and in its magnetic order, in r²SCANh, which has 10% exact exchange at every range, with the rest of exchange and correlation from r²SCAN."], "in_general": "Bands and any moments are made self-consistent in the hybrid from the ground state's magnetic order, with atoms held and without spin–orbit coupling. The less a crystal screens, the more exact exchange it needs. In our tests against 125 nonmagnetic solids' measured gaps, HSE06 was mostly nearer where PBE0 gave under 5 eV, which averaged 0.5 too wide. PBE0 was nearer above. Beyond 6.5 eV both fell short. The DFT code gives the levels and the moments, and our own scripts find the band edges among them."}, "notes": ["The DFT code calculated the crystal as relaxed in r²SCAN, with no atom moved and in its magnetic order, in r²SCANh, which has 10% exact exchange at every range, with the rest of exchange and correlation from r²SCAN."], "structure": {"cell": {"a": 6.407}, "sites": [["Mn", "4a", 0, 0, 0], ["Se", "8c", 0.3924, 0.3924, 0.3924]], "relaxed_in": "r²SCAN", "starting_structure": "a measured one from the Crystallography Open Database"}, "values": {"band_gap_by_r²SCANh_in_eV": 1.52}, "notes_on_the_results": {"notes": ["Band gap (r²SCANh): 1.52 eV, indirect. The least direct gap is 1.73 eV. That is in the zone of the magnetic cell, which is twice as large as the crystal's primitive cell and folds its bands. r²SCAN's own gap is 0.77 eV, and its least direct gap is 1.02 eV.", "Moments in r²SCANh: Mn 4.43 (4.34 before) μB, with a net moment of 0.00 μB per formula unit."]}, "run_times": {"this_calculation": ["r²SCANh single point (24 atoms, 18 k-points, spin-polarised): 2.0 min on 16 vCPUs (AMD EPYC).", "r²SCANh single point with band energies (24 atoms, 18 k-points, bands at 8 k-points, spin-polarised): 2.6 min on 32 vCPUs (Intel Xeon).", "Together these used 1.9 vCPU-hours."]}}